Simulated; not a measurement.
{"material": "amorphous SiO₂/largely crystalline HfO₂ with an oxide layer of 50% Nb and 50% Tm", "family": "dipole layers between amorphous silica and largely crystalline hafnia", "design": {"dopant": "Tm", "codopant": "Nb", "share": 50}, "added_cations_1e14_per_cm2": {"Nb": 3.63, "Tm": 3.63}, "method": "Learned potentials made this structure. NEP89 quenched the two films, and PET-MAD relaxed them, and then, with every mass set to 25 u, melted the middle of the stack at 5000 K, held it at 3200 K for 4.5 ps, cooled it to 1400 K in 9 ps and then to 100 K, and relaxed it. r²SCAN in our DFT code at 500 eV (PAW, Γ point, dipole correction) then relaxed it for up to 12 steps, towards 0.12 eV/Å. Atoms tagged 0 stayed where the potentials put them, and those tagged 2 moved as one body. The undoped stacks' and crystalline oxides' values were calculated beforehand in our DFT code, with the same PAW files. A threshold shift is the vacuum step of a blank, which is the same stack with a layer of HfO₂, less this stack's. The learned potential is poor for open 4f shells, so it melted Lu in place of Tm, and only the DFT relaxation tells the two apart. There Tm is trivalent, with its 4f electrons held in the core, so their levels are left out of the gap.", "check_against_measurements": "This method missed its check: for six elements, differences between mean shifts were 0.32 V off, where 0.25 was allowed and predicting no change gives 0.44. That supports a large change's direction, and not its size. The other quantities are unchecked. No measured shift was compared for Nb. No measured shift was compared for Tm.", "limits": "There is no silicon channel, gate metal or fixed charge, and the layer was put at the interface by hand. The potentials have no explicit long-range electrostatics. PET-MAD's energies favour large dipoles more than r²SCAN's do, so it probably exaggerates differences between layers. The slab's free faces can set its gap. The melt's height is fixed by an assumed volume for each oxide, which the added thickness mostly repeats.", "note": "This is one small glass. Its step scatters from glass to glass by 0.6 to 1.2 V, depending on the layer, so only the mean of many is a prediction. A state's shares are as our DFT code divides it among the atoms, and another division would give other shares.", "caution": "Some of these results are doubtful; see the notes after them.", "zero_of_the_shifts": "The blank only adds HfO₂ to HfO₂, which should shift nothing, yet its vacuum step lies 0.26 ± 0.05 V from that of the stack with no layer, for an unknown cause. So the zero of these shifts is unsure by about that much, and those from the blank were mostly more negative than the measured ones. This layer's mean shift is negative from the blank and positive from the stack with no layer, so the calculation doesn't show which way it moves a threshold.", "threshold_shift_of_all_cells_V": {"mean": -0.153, "standard_error": 0.073, "cells": 128, "mean_from_the_stack_with_no_layer": 0.112}, "r2SCAN": {"vacuum_step_hafnia_less_silica_eV": -1.022, "slab_gap_eV": 2.889, "highest_filled_state_shares": {"O": 0.95, "Si": 0.0, "Hf": 0.03, "Tm": 0.01, "Nb": 0.01}, "lowest_empty_state_shares": {"O": 0.4, "Si": 0.0, "Hf": 0.09, "Tm": 0.0, "Nb": 0.51}, "threshold_shift_V": 0.248, "largest_force_left_eV_per_angstrom": 0.114, "dopants": {"Nb": {"effective_coordination_number": 5.19, "oxygen_bond_angstrom": 1.965, "share_of_its_oxygens_on_Si": 0.1, "share_of_its_oxygens_on_Hf": 0.76}, "Tm": {"effective_coordination_number": 5.14, "oxygen_bond_angstrom": 2.226, "share_of_its_oxygens_on_Si": 0.21, "share_of_its_oxygens_on_Hf": 0.63}}, "Si_O_Si_bridges": 44, "oxygens_on_one_Si": 7, "O_O_bonds": 0}, "structure_from_the_learned_potentials": {"cell_angstrom": [10.5, 10.5, 30.0], "elements": "O O O O O O Si O O O O Si O Si O O O O O O Si Si O O O Si O O Si Si O O Si O O O Si Si O O O Si O Si O Si O O O O O Si Si Si O O Si Si O Si O Si O Si O O O Si O O O Si O O O Hf O O O Hf Hf Hf O O O Hf Hf O O O O O O O O O O O Hf O O Hf O Hf O Hf O O Hf Hf O O Hf O O Hf Hf Hf O O O O O Hf Hf Hf O O O O O O Hf O O O Hf Hf O O Hf Hf O O O Tm O O O O O O O O O O O Nb Nb Tm O O O Nb Tm O Tm Nb", "tags": "100011010110110101000100011010111101001101001011100110001101101100100010121122221211212212122221111112212112212121122112222121111212211211122212111111111111111111111111", "positions_angstrom": [[8.714, 7.092, 12.881], [0.661, 9.747, 8.445], [6.392, 0.08, 6.18], [7.056, 6.276, 8.07], [9.035, 1.038, 11.939], [6.634, 4.474, 10.024], [3.548, 4.322, 8.692], [0.698, 0.959, 13.451], [1.014, 5.761, 5.822], [2.328, 8.695, 10.542], [5.0, 8.707, 10.567], [2.032, 4.522, 6.121], [3.655, 6.794, 11.971], [6.423, 9.345, 10.184], [0.21, 8.219, 6.327], [8.515, 2.056, 9.692], [8.786, 9.761, 7.17], [3.676, 5.397, 9.857], [6.623, 9.384, 8.594], [3.448, 2.837, 9.339], [7.683, 5.137, 9.001], [3.658, 8.413, 11.473], [4.848, 4.446, 7.723], [6.923, 8.059, 6.245], [3.56, 4.6, 5.469], [10.25, 6.293, 9.806], [5.064, 4.566, 12.046], [0.083, 6.417, 8.234], [1.672, 9.986, 9.754], [8.781, 2.547, 8.194], [7.605, 8.449, 10.882], [2.585, 4.304, 12.032], [9.706, 8.041, 13.905], [3.775, 9.035, 12.923], [0.452, 0.403, 6.067], [0.386, 2.867, 11.597], [10.4, 6.648, 6.624], [6.131, 1.59, 6.748], [0.694, 5.32, 10.661], [2.759, 5.912, 14.976], [1.228, 3.154, 5.672], [0.974, 4.317, 11.934], [7.602, 1.926, 7.307], [0.953, 1.858, 6.633], [10.16, 7.756, 10.533], [5.069, 4.354, 6.116], [8.737, 5.793, 10.025], [6.712, 0.326, 10.73], [7.552, 4.876, 12.642], [2.431, 1.623, 7.243], [10.278, 2.245, 7.687], [0.166, 1.286, 11.995], [7.796, 1.486, 11.031], [3.51, 1.493, 8.435], [5.62, 2.829, 5.796], [5.017, 1.381, 7.901], [7.642, 6.006, 13.792], [6.549, 4.137, 11.623], [8.871, 6.285, 6.137], [3.737, 5.254, 11.464], [0.857, 0.416, 10.784], [7.275, 6.494, 6.478], [6.295, 6.757, 14.161], [9.005, 8.184, 11.562], [2.263, 4.556, 7.733], [8.531, 4.134, 8.063], [6.877, 2.582, 11.765], [10.399, 9.663, 7.0], [6.222, 5.468, 5.724], [3.064, 0.186, 9.244], [9.728, 9.144, 12.674], [7.186, 9.444, 7.059], [9.217, 1.521, 15.903], [3.998, 10.306, 24.518], [1.92, 4.096, 19.096], [8.87, 8.761, 20.066], [9.235, 2.66, 22.517], [7.495, 7.866, 24.473], [7.5, 10.309, 24.521], [5.746, 3.907, 24.101], [7.779, 5.418, 19.324], [7.497, 1.249, 22.996], [0.57, 1.705, 20.808], [7.994, 8.796, 18.181], [3.996, 2.614, 24.468], [8.941, 7.449, 17.006], [4.001, 6.494, 22.995], [9.248, 0.13, 22.707], [0.641, 7.486, 14.263], [3.995, 5.057, 24.526], [0.891, 6.552, 20.762], [2.241, 2.653, 22.516], [0.501, 5.053, 24.531], [9.243, 7.907, 22.515], [5.75, 0.131, 22.704], [7.127, 1.437, 20.85], [10.487, 2.002, 18.29], [4.142, 3.941, 20.502], [2.431, 2.633, 20.408], [3.946, 6.649, 20.873], [9.64, 4.405, 19.391], [5.75, 9.159, 24.093], [5.743, 2.657, 22.513], [4.061, 5.271, 18.894], [7.496, 5.058, 24.53], [9.232, 2.419, 19.993], [5.135, 9.867, 18.473], [0.491, 2.611, 24.471], [9.245, 3.908, 24.105], [5.613, 7.722, 20.4], [5.749, 5.378, 22.711], [7.605, 3.896, 20.743], [7.498, 6.497, 23.001], [2.527, 6.651, 18.731], [5.527, 1.807, 19.039], [2.251, 9.156, 24.094], [0.501, 6.491, 22.998], [0.779, 0.161, 18.747], [0.421, 9.15, 20.207], [2.257, 7.903, 22.509], [7.49, 2.615, 24.474], [4.005, 7.864, 24.466], [9.249, 5.381, 22.718], [3.579, 10.152, 17.106], [3.997, 1.245, 22.993], [0.654, 5.763, 18.947], [9.074, 0.311, 19.493], [5.617, 6.61, 18.792], [0.707, 4.032, 16.067], [0.506, 7.862, 24.465], [6.772, 0.713, 16.837], [2.249, 5.375, 22.708], [9.248, 9.16, 24.098], [9.04, 8.649, 15.222], [7.462, 6.816, 20.799], [0.499, 10.302, 24.524], [5.684, 2.666, 17.113], [2.304, 8.076, 20.282], [1.727, 0.546, 16.577], [2.246, 0.127, 22.705], [0.496, 1.243, 22.998], [2.247, 3.907, 24.101], [0.278, 6.518, 16.908], [5.75, 7.906, 22.509], [0.476, 4.885, 13.364], [2.186, 2.696, 17.126], [10.066, 9.847, 17.289], [4.118, 1.554, 16.526], [8.759, 5.713, 14.944], [3.984, 4.026, 17.337], [8.042, 5.674, 17.365], [6.801, 3.471, 15.774], [4.138, 1.422, 20.97], [3.942, 8.763, 15.878], [6.884, 9.383, 20.528], [2.529, 1.415, 18.882], [6.072, 4.206, 18.844], [8.454, 0.695, 17.464], [5.442, 0.114, 20.102], [0.152, 0.123, 15.262], [9.417, 7.01, 19.071], [4.161, 9.225, 20.703], [8.034, 2.516, 18.19], [5.922, 3.039, 20.47], [4.256, 7.495, 14.31], [2.382, 9.313, 18.602], [8.746, 3.796, 16.288], [1.002, 5.648, 15.077]]}, "structure_after_r2SCAN": {"cell_angstrom": [10.5, 10.5, 30.0], "elements": "O O O O O O Si O O O O Si O Si O O O O O O Si Si O O O Si O O Si Si O O Si O O O Si Si O O O Si O Si O Si O O O O O Si Si Si O O Si Si O Si O Si O Si O O O Si O O O Si O O O Hf O O O Hf Hf Hf O O O Hf Hf O O O O O O O O O O O Hf O O Hf O Hf O Hf O O Hf Hf O O Hf O O Hf Hf Hf O O O O O Hf Hf Hf O O O O O O Hf O O O Hf Hf O O Hf Hf O O O Tm O O O O O O O O O O O Nb Nb Tm O O O Nb Tm O Tm Nb", "tags": "100011010110110101000100011010111101001101001011100110001101101100100010121122221211212212122221111112212112212121122112222121111212211211122212111111111111111111111111", "positions_angstrom": [[8.613, 7.147, 12.868], [0.661, 9.747, 8.445], [6.392, 0.08, 6.18], [7.056, 6.276, 8.07], [9.079, 1.314, 12.03], [6.625, 4.494, 10.018], [3.548, 4.322, 8.692], [0.819, 1.014, 13.344], [1.014, 5.761, 5.822], [2.246, 8.787, 10.618], [4.912, 8.868, 10.526], [2.032, 4.522, 6.121], [3.713, 6.898, 11.924], [6.406, 9.316, 10.174], [0.21, 8.219, 6.327], [8.517, 2.039, 9.687], [8.786, 9.761, 7.17], [3.7, 5.408, 9.849], [6.623, 9.384, 8.594], [3.448, 2.837, 9.339], [7.683, 5.137, 9.001], [3.625, 8.515, 11.477], [4.848, 4.446, 7.723], [6.923, 8.059, 6.245], [3.56, 4.6, 5.469], [10.254, 6.309, 9.791], [5.097, 4.645, 12.052], [0.083, 6.417, 8.234], [1.641, 10.051, 9.756], [8.781, 2.547, 8.194], [7.418, 8.172, 10.754], [2.631, 4.429, 12.083], [9.362, 8.369, 13.797], [3.779, 9.144, 12.922], [0.452, 0.403, 6.067], [0.454, 3.035, 11.634], [10.4, 6.648, 6.624], [6.131, 1.59, 6.748], [0.817, 5.392, 10.543], [2.567, 6.4, 14.863], [1.228, 3.154, 5.672], [1.034, 4.499, 11.891], [7.602, 1.926, 7.307], [0.953, 1.858, 6.633], [10.082, 7.762, 10.52], [5.069, 4.354, 6.116], [8.772, 5.734, 10.035], [6.928, 0.19, 10.822], [7.592, 4.831, 12.629], [2.431, 1.623, 7.243], [10.278, 2.245, 7.687], [0.21, 1.448, 11.948], [7.826, 1.511, 11.06], [3.51, 1.493, 8.435], [5.62, 2.829, 5.796], [5.017, 1.381, 7.901], [7.667, 5.94, 13.811], [6.549, 4.141, 11.614], [8.871, 6.285, 6.137], [3.785, 5.346, 11.463], [0.806, 0.576, 10.687], [7.275, 6.494, 6.478], [6.321, 6.715, 14.165], [8.83, 8.105, 11.462], [2.263, 4.556, 7.733], [8.531, 4.134, 8.063], [6.77, 2.556, 11.685], [10.399, 9.663, 7.0], [6.222, 5.468, 5.724], [3.064, 0.186, 9.244], [9.338, 9.3, 12.454], [7.186, 9.444, 7.059], [9.177, 1.576, 15.78], [3.933, 10.88, 24.286], [1.836, 4.56, 18.872], [8.867, 9.244, 20.004], [9.17, 3.233, 22.285], [7.43, 8.44, 24.241], [7.436, 10.882, 24.289], [5.681, 4.481, 23.869], [7.59, 5.988, 19.013], [7.432, 1.822, 22.764], [0.49, 2.259, 20.574], [7.873, 9.362, 18.029], [3.931, 3.187, 24.236], [8.942, 8.015, 16.903], [3.936, 7.067, 22.763], [9.183, 0.703, 22.475], [0.329, 7.997, 14.298], [3.93, 5.63, 24.294], [0.8, 7.036, 20.563], [2.176, 3.227, 22.284], [0.436, 5.627, 24.299], [9.178, 8.481, 22.283], [5.685, 0.704, 22.472], [7.084, 1.962, 20.638], [10.5, 2.469, 18.007], [4.103, 4.46, 20.225], [2.358, 3.125, 20.18], [3.905, 7.231, 20.627], [9.451, 4.814, 18.782], [5.685, 9.732, 23.861], [5.678, 3.23, 22.281], [3.965, 5.729, 18.619], [7.431, 5.632, 24.298], [9.171, 2.868, 19.652], [5.174, 10.066, 18.501], [0.426, 3.185, 24.239], [9.18, 4.482, 23.873], [5.554, 8.307, 20.103], [5.684, 5.951, 22.479], [7.547, 4.411, 20.428], [7.433, 7.07, 22.769], [2.432, 7.095, 18.52], [5.454, 2.18, 18.818], [2.186, 9.729, 23.862], [0.436, 7.064, 22.766], [0.752, 0.585, 18.509], [0.404, 9.659, 20.074], [2.192, 8.476, 22.277], [7.425, 3.188, 24.242], [3.94, 8.438, 24.234], [9.184, 5.954, 22.486], [3.688, 10.547, 17.024], [3.932, 1.818, 22.761], [0.559, 6.206, 18.746], [9.087, 0.742, 19.261], [5.591, 6.992, 18.614], [0.7, 4.379, 15.853], [0.441, 8.435, 24.233], [6.581, 0.995, 16.62], [2.184, 5.949, 22.476], [9.184, 9.733, 23.866], [8.602, 8.975, 15.061], [7.355, 7.356, 20.565], [0.434, 10.876, 24.292], [5.682, 3.059, 16.893], [2.242, 8.548, 20.102], [1.729, 0.862, 16.477], [2.181, 0.701, 22.473], [0.432, 1.817, 22.766], [2.182, 4.48, 23.869], [0.181, 6.862, 16.784], [5.685, 8.479, 22.277], [0.477, 5.3, 13.174], [2.18, 3.063, 16.897], [10.104, 9.954, 17.158], [4.077, 1.939, 16.328], [8.895, 5.685, 14.839], [3.928, 4.448, 17.098], [7.878, 6.357, 17.112], [6.945, 3.805, 15.669], [4.119, 2.008, 20.758], [4.014, 9.1, 15.854], [6.908, 9.921, 20.457], [2.504, 1.858, 18.715], [6.032, 4.579, 18.513], [8.243, 0.823, 17.266], [5.413, 0.608, 20.049], [0.241, 0.218, 15.162], [9.332, 7.514, 18.95], [4.089, 9.823, 20.668], [7.93, 2.689, 17.972], [5.869, 3.529, 20.195], [4.333, 7.693, 14.349], [2.4, 9.766, 18.472], [8.934, 3.97, 16.361], [0.812, 6.043, 14.926]]}, "notes_on_the_results": {"known_limit": "Where our DFT code holds a lanthanide's 4f shell in the core, it uses pslibrary's PAW files with an added f projector. That projector was set by agreement with VASP, so a repeat in VASP isn't wholly independent. "}, "run_times": ["melt and quench of 2 cells with the learned potential PET-MAD, 64 runs (168 atoms): 2,195 to 6,364 s each on 4 vCPUs (AMD EPYC, Intel Xeon).", "r²SCAN relaxation in our DFT code, 128 runs (168 atoms): 156 to 834 s each on 16 vCPUs (AMD EPYC, Intel Xeon).", "HSE06 single point in our DFT code, 4 runs (168 atoms): 662 to 961 s each on 16 vCPUs (AMD EPYC)."]}